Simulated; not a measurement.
{"material": "amorphous Ge₉Se₈₀S₁₁", "family": "selector and phase-change alloys", "design": {"base": "Se", "second": "S", "second_percent": 11, "third": "Ge", "third_percent": 9, "fourth": null, "fourth_percent": 0}, "nominal_atomic_percent": {"Ge": 9.0, "S": 11.0, "Se": 80.0}, "method": "One cell of this glass, which learned potentials quenched from the melt and DFT then relaxed. One cell's values scatter about the glass's. The melts were cooled under a load, which was chosen to bring six trial glasses near their measured densities. So fast a quench leaves more disorder than a real glass has, and the composition may really crystallise or unmix. VASP then calculated the cells in r²SCAN+rVV10 at one k-point, without spin. A cell counts as relaxed if no force is over 0.15 eV/Å. A learned potential proposes how the ions follow a strain or a field, and directions in which it slides are pinned. That can leave one cell's modulus a fifth too high. The moduli are Voigt's averages, an upper bound. Neighbours are counted within 0.4 Å of the sum of their covalent radii but not across four-membered rings, and their means are over the atoms. The mean bond length averages each kind of bond's median. The formation energy is from the elements' crystals and molecules, whose runs had their own cutoff and k-meshes, with no correction. The electrons' responses are plain r²SCAN's. The spectrum is of independent electrons on a finer mesh, with the empty bands raised by HSE06's shift. Tauc's line is fitted where α is 100,000 to 400,000 per cm. The index is at 1550 nm, from that spectrum alone. The index leaves out the defects' absorption, below the Tauc gap or under 0.25 eV in r²SCAN. A nearly gapless cell's index can be a fifth from the others'.", "check_against_measurements": {"summary": "Against measurements on chalcogenide films and glasses, this method's mean error, and its root-mean-square error in a change, were: density 3% low and 4% (32 cases, and 1 with no value); Young's modulus 14% low and 20% (32 cases); index 7% high and 11% (18 cases); dielectric constant κ 4% high and 24% (8 cases, and 2 with no value); Tauc gap 22% low and 29% (27 cases). Over amorphous materials of all sorts, they were 1% high and 2% for 50 bond lengths, and 1% high and 13% for 53 coordination numbers. Between like materials the Tauc gap did no better than predicting no change. There were too few cases to judge dielectric constant κ. No formation energy or thermal conductivity was compared.", "properties": {"density": {"bar": "met", "least_change_taken_as_resolved": "10%"}, "Young's modulus": {"bar": "missed, with an error in a change of 20%, against a bar of 13% and 44% for predicting no change", "least_change_taken_as_resolved": "22%"}, "refractive index": {"bar": "missed, with an error in a change of 11%, against a bar of 3.5% and 22% for predicting no change", "least_change_taken_as_resolved": "13%"}, "mean bond length": {"bar": "missed, with an error in a change of 2.7% among films, against a bar of 2% and 22% for predicting no change", "least_change_taken_as_resolved": "4%"}, "mean coordination number": {"bar": "missed, with an error in a change of 13% (15% among films), against a bar of 10% and 69% for predicting no change", "least_change_taken_as_resolved": "17%"}}, "failed": {"Tauc gap, between like materials": "an error in a change of 29%, against a bar of 9% and 24% for predicting no change"}}, "atoms_in_the_cell": {"Ge": 9, "S": 11, "Se": 80}, "density_g_per_cm3": 3.953, "youngs_modulus_gpa": 11.216, "mean_coordination": 2.18, "mean_bond_length_angstrom": 2.336, "formation_energy_ev_per_atom": 0.008, "static_dielectric_constant": 7.293, "refractive_index": 2.464, "tauc_gap_ev": 1.756, "bulk_modulus_gpa": 8.731, "shear_modulus_gpa": 4.361, "electronic_dielectric_constant": 6.102, "hse06_gap_between_levels_at_gamma_ev": 2.12, "failures": [], "structure_from_the_learned_potential": {"cubic_cell_side_angstrom": 14.456, "positions_angstrom": {"Ge": [[12.206, 6.706, 7.348], [6.0, 1.196, 0.214], [12.324, 9.662, 8.309], [2.838, 10.887, 3.878], [4.039, 11.002, 8.768], [8.487, 2.766, 0.157], [11.747, 1.63, 1.285], [4.398, 13.85, 3.042], [11.545, 8.822, 13.696]], "S": [[3.705, 12.709, 4.799], [8.13, 14.298, 11.0], [4.461, 1.489, 3.849], [7.359, 1.88, 1.847], [13.318, 13.848, 4.53], [6.602, 4.018, 4.245], [9.121, 4.68, 1.136], [3.069, 13.914, 1.238], [0.279, 1.634, 13.827], [6.299, 13.415, 0.084], [7.26, 0.321, 5.579]], "Se": [[14.204, 7.318, 11.245], [4.398, 4.341, 9.054], [5.722, 10.97, 10.498], [3.632, 1.524, 0.671], [3.691, 10.159, 12.992], [4.561, 14.066, 10.391], [14.228, 9.755, 4.728], [9.018, 11.819, 6.104], [2.897, 2.497, 11.701], [2.763, 4.786, 0.054], [6.533, 13.028, 2.257], [13.514, 0.194, 0.582], [9.047, 11.336, 9.207], [2.595, 9.524, 5.848], [1.248, 1.357, 6.214], [9.304, 4.467, 10.911], [6.312, 6.532, 11.562], [12.362, 11.428, 1.46], [9.478, 11.228, 3.865], [1.156, 5.468, 11.813], [2.541, 2.967, 9.411], [5.277, 4.221, 6.001], [8.759, 3.922, 8.616], [14.033, 8.251, 7.408], [14.317, 13.426, 9.79], [13.854, 1.27, 9.309], [6.764, 2.647, 12.964], [3.711, 13.336, 8.331], [10.294, 1.482, 13.84], [10.47, 8.254, 7.913], [8.576, 4.603, 5.08], [0.647, 0.598, 4.082], [8.465, 7.581, 3.588], [11.779, 7.33, 3.759], [3.136, 6.639, 11.487], [8.135, 6.744, 5.817], [9.476, 12.443, 11.195], [11.952, 6.495, 14.053], [14.286, 3.269, 6.146], [0.625, 11.299, 3.132], [0.968, 5.717, 1.209], [11.831, 5.552, 5.318], [4.763, 9.764, 6.875], [12.319, 1.697, 11.007], [11.654, 0.792, 4.873], [9.662, 5.922, 13.844], [9.634, 9.435, 0.523], [9.738, 1.859, 8.351], [10.766, 9.462, 11.534], [13.447, 2.958, 12.667], [14.314, 12.462, 7.711], [4.902, 6.856, 2.077], [6.821, 7.286, 0.805], [12.273, 3.863, 2.014], [0.089, 4.03, 2.605], [14.045, 7.768, 3.474], [13.454, 10.146, 14.238], [12.824, 10.126, 10.611], [10.367, 0.582, 2.932], [1.087, 5.086, 6.797], [2.077, 9.953, 9.713], [5.239, 1.044, 5.889], [12.132, 11.753, 7.194], [8.495, 6.637, 10.635], [2.73, 0.156, 11.71], [6.323, 8.235, 13.18], [12.286, 6.004, 10.892], [6.847, 12.543, 5.872], [2.707, 9.272, 0.459], [7.973, 0.342, 8.907], [10.278, 11.703, 0.441], [2.208, 5.796, 4.81], [4.199, 10.31, 2.015], [12.65, 4.916, 8.844], [4.414, 4.605, 1.747], [2.061, 11.265, 11.663], [7.687, 9.758, 3.484], [3.495, 6.512, 9.173], [4.281, 6.335, 5.732], [7.41, 9.636, 9.604]]}}, "structure_relaxed_by_dft": {"cubic_cell_side_angstrom": 14.544, "positions_angstrom": {"Ge": [[12.458, 6.769, 7.419], [5.766, 1.1, 0.361], [12.672, 9.711, 8.486], [2.812, 10.989, 4.381], [4.366, 11.264, 9.184], [8.297, 2.74, 0.215], [11.669, 1.648, 1.126], [4.325, 13.825, 3.297], [11.641, 8.69, 13.671]], "S": [[3.734, 12.834, 5.216], [8.232, 14.534, 10.888], [4.463, 1.447, 3.924], [7.216, 1.808, 1.923], [13.167, 13.991, 4.698], [6.753, 4.212, 4.24], [8.944, 4.674, 1.195], [2.961, 13.735, 1.532], [0.149, 1.553, 13.754], [6.109, 13.397, 0.268], [7.352, 0.421, 5.629]], "Se": [[14.172, 7.315, 11.444], [4.227, 4.248, 8.926], [5.962, 10.679, 10.871], [3.385, 1.304, 0.925], [2.889, 9.219, 13.71], [4.849, 14.242, 10.974], [14.495, 9.305, 4.81], [9.201, 11.975, 6.002], [2.633, 2.583, 11.641], [3.03, 4.316, 0.037], [6.482, 13.104, 2.436], [13.408, 0.187, 0.425], [9.225, 11.588, 9.153], [2.774, 9.481, 6.255], [1.146, 1.456, 6.129], [9.415, 4.47, 10.944], [6.422, 6.504, 11.438], [12.497, 11.186, 1.514], [9.536, 11.419, 3.723], [1.453, 5.982, 12.118], [2.285, 2.996, 9.339], [5.266, 4.336, 5.861], [8.893, 4.104, 8.607], [14.366, 8.159, 7.791], [0.371, 13.658, 9.51], [13.815, 1.194, 9.042], [6.517, 2.561, 13.154], [4.558, 13.616, 8.724], [10.144, 1.598, 13.813], [10.782, 8.341, 8.054], [8.62, 4.902, 5.223], [0.498, 0.471, 4.118], [8.478, 7.797, 3.532], [11.811, 7.388, 3.691], [3.279, 7.08, 11.146], [8.115, 7.084, 5.796], [9.625, 12.748, 11.093], [11.866, 6.32, 13.967], [14.308, 3.399, 5.873], [0.538, 11.382, 3.81], [0.979, 5.239, 0.746], [11.949, 5.705, 5.336], [4.894, 9.923, 7.259], [12.37, 1.423, 10.878], [11.563, 0.945, 4.735], [9.505, 5.927, 14.0], [9.747, 9.321, 0.435], [9.799, 2.024, 8.219], [10.931, 9.524, 11.556], [13.452, 2.802, 12.438], [0.228, 12.426, 7.541], [4.702, 7.11, 1.748], [6.709, 7.541, 0.628], [12.332, 3.822, 1.908], [0.064, 3.826, 2.441], [14.055, 7.71, 3.113], [13.555, 10.047, 14.27], [12.878, 10.541, 10.728], [10.356, 0.528, 2.777], [1.08, 5.187, 6.497], [2.251, 10.936, 10.33], [5.325, 1.111, 5.962], [12.578, 11.673, 7.143], [8.708, 6.678, 10.753], [2.746, 0.252, 11.832], [6.243, 8.244, 12.981], [12.429, 5.776, 10.895], [7.023, 12.712, 5.915], [1.87, 9.909, 1.115], [8.061, 0.482, 8.776], [10.456, 11.57, 0.449], [2.225, 5.853, 4.5], [3.919, 10.401, 2.365], [12.894, 4.853, 8.777], [4.513, 4.779, 1.788], [3.2, 11.272, 12.464], [7.722, 9.982, 3.343], [3.419, 6.447, 8.885], [4.248, 6.43, 5.526], [7.638, 9.798, 9.497]]}}, "run_times": ["melt and quench on a learned NEP in LAMMPS, and an anneal on PET-MAD-S 1.6, 6 runs (100 atoms): 1,075 to 1,105 s each on 4 vCPUs (AMD EPYC).", "r²SCAN+rVV10 relaxation in VASP, 6 runs (100 atoms): 767 to 5,186 s each on 16 vCPUs (AMD EPYC).", "r²SCAN response to a field in VASP, 4 runs (100 atoms): 1,126 to 3,431 s each on 16 vCPUs (AMD EPYC, Intel Xeon).", "r²SCAN+rVV10 force constants in VASP, 4 runs (100 atoms): 604 to 859 s each on 16 vCPUs (AMD EPYC, Intel Xeon).", "r²SCAN+rVV10 elastic constants in VASP, 6 runs (100 atoms): 1,054 to 2,179 s each on 16 vCPUs (AMD EPYC).", "HSE06 levels in VASP, 4 runs (100 atoms): 196 to 338 s each on 16 vCPUs (AMD EPYC, Intel Xeon).", "r²SCAN optical spectrum in VASP, 4 runs (100 atoms): 579 to 848 s each on 16 vCPUs (AMD EPYC)."]}